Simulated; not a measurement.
{"formula": "Y4SiTeS2", "space_group": "P2/m", "property": "Bader charges", "method": {"name": "r²SCAN, with Bader's analysis of the density", "program": "our DFT code", "known_error": "In our tests on over 100 crystals, our DFT code's and VASP's mean charges of an element differed by 0.01 e in the median, and by about 0.3 e at most, in perchlorates, where our DFT code's match a calculation with all the electrons."}, "notes": ["Sites are numbered by element in the order of the structure's list, and are given only where an element's atoms differ by 0.05 e or more.", "A Bader charge is not an oxidation state: in a salt it's usually smaller, and in an alloy it also counts how the atoms share the space.", "Our own script averages the atoms' charges, and gives any maximum of the density on a bond between two like atoms of a non-metal or metalloid to those atoms.", "Electrons between the atoms, as in an electride, count as an atom's unless the density has a maximum there.", "The values leave out spin–orbit coupling."], "structure": {"cell": {"a": 7.025, "b": 4.073, "c": 7.189, "beta": 109.29}, "sites": [["Y", "2m", 0.2684, 0, 0.7791], ["Y", "2n", 0.2537, 0.5, 0.2339], ["Si", "1a", 0, 0, 0], ["Te", "1f", 0, 0.5, 0.5], ["S", "1e", 0.5, 0.5, 0], ["S", "1g", 0.5, 0, 0.5]], "relaxed_in": "r²SCAN", "starting_structure": "a calculated one from the Alexandria database"}, "values": {"mean_charges_e": {"Y": 1.73, "Si": -2.17, "Te": -1.45, "S": -1.64}, "charges_of_unlike_sites_e": {"S1": -1.72, "S2": -1.56}, "mean_basin_volumes_Å3": {"Y": 16.1, "Si": 34.0, "Te": 37.6, "S": 29.2}}, "ground_state": {"method": "r²SCAN", "program": "our DFT code", "energy_above_hull_meV_per_atom": 62, "magnetic_order": "none"}, "run_times": {"this_property": ["Our DFT code, r²SCAN single point with Bader charges (8 atoms, 432 k-points): 9 s on 16 vCPUs (AMD EPYC)."]}}